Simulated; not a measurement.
{"formula": "CdS", "space_group": "R3m", "property": "lattice thermal conductivity", "of": {"temperature_K": 600}, "method": {"name": "the phonons' Boltzmann equation with three-phonon, four-phonon and isotope scattering, and wave-like tunnelling between branches, on forces from r²SCAN+rVV10", "program": "The DFT code, phono3py 4.13 and FourPhonon 1.3, with our own scripts for the force constants", "known_error": "In our tests near 300 K, some in PBEsol, crystals that were too anharmonic for this method or had imaginary modes came out at 0.3 to 4 times the measured value."}, "notes": ["An element's sites are numbered in the order in which the structure lists them.", "Wavevectors q are in the reciprocal axes of the conventional cell.", "The remaining notes are on the crystal's structure and ground state.", "The gap in r²SCAN+rVV10 is typically 20 to 30% too narrow, by our tests."], "caution": "Some of these results are doubtful; see the notes after them.", "values": {"conductivity_W_per_m_K": null}, "structure": {"cell": {"a": 4.14, "c": 40.48}, "sites": [["Cd", "3a", 0, 0, 0], ["Cd", "3a", 0, 0, 0.1667], ["Cd", "3a", 0, 0, 0.4167], ["Cd", "3a", 0, 0, 0.5833], ["S", "3a", 0, 0, 0.0626], ["S", "3a", 0, 0, 0.2293], ["S", "3a", 0, 0, 0.4794], ["S", "3a", 0, 0, 0.646]], "relaxed_in": "r²SCAN+rVV10", "starting_structure": "a calculated one from the Alexandria database"}, "ground_state": {"method": "r²SCAN+rVV10", "program": "dft", "energy_above_hull_meV_per_atom": 0, "magnetic_order": "none"}, "notes_on_the_results": {"notes": ["The conductivity isn't settled, since in displacements as large as thermal motion's at 600 K the cubic forces are 33.7% of the harmonic ones, and we trust force constants of the lattice at rest only up to 30%. Its phonons' widths are on average 2.6% of their frequencies. The fitted force constants give no imaginary phonon.", "The solution itself came to 3.44 W/(m K), as a mean over directions. That and the figures below may be far off, and count as no values. In our tests, crystals that were too anharmonic mostly came out at 0.4 to 0.9 times their measured conductivities, but CuI at 4 times. The force constants were fitted to the forces in 170 randomly displaced supercells, with Born charges found by perturbation theory with r²SCAN.", "By direction, the solution came to 3.43 W/(m K) in the plane of a and b, and 3.46 along c.", "The heat capacity is 1.62 MJ/(m³ K). In displacements as large as classical thermal motion's, the cubic forces are 34% of the harmonic ones. The strongest bonds set that figure, which says little of a loosely held atom. Over all the modes, most of which carry little heat, the phonons' widths are on average 2.6% of their frequencies, and would be 1.0% without four-phonon scattering. Four-phonon collisions make 49% of the scattering of those that carry the heat.", "Half of the heat is carried by phonons below 37 cm⁻¹, and nine tenths below 84, in a spectrum that reaches 301 and whose widest gap runs from 145 to 232. Half is carried by free paths of over 36 nm, in modes that hold 1.6% of the heat capacity. Half is carried by phonons that are faster than 1.8 km/s, and half by those that live longer than 17 ps. These medians follow whichever modes still carry the heat, so more scattering can raise them.", "By frequency, in steps of 20 cm⁻¹ from zero, the shares of the heat are 18, 35, 23, 12, 3 and 3%, with 5% above 120. By branch, counted from the lowest at each wavevector, the first 6 carry 16, 20, 16, 8, 3 and 5%, and the other 18 together 32%.", "These are the 8 modes with the largest shares of the heat on this mesh of 1,521 wavevectors, each with its number of equivalent wavevectors, its frequency, speed and lifetime, and their joint share: branch 3 at q = (1/13, 0, 0), ×6, 31 cm⁻¹, 4.2 km/s, 35 ps, 3.4%; branch 3 at q = (0, 0, 1/3), ×2, 12 cm⁻¹, 4.5 km/s, 280 ps, 3.2%; branch 3 at q = (0, 1/13, 1/3), ×6, 34 cm⁻¹, 4.2 km/s, 28 ps, 2.4%; branch 4 at q = (1/13, 0, 1/3), ×6, 31 cm⁻¹, 4.0 km/s, 24 ps, 1.8%; branch 2 at q = (1/13, 0, 0), ×6, 13 cm⁻¹, 1.7 km/s, 100 ps, 1.6%; branch 2 at q = (1/13, 0, 1/3), ×6, 15 cm⁻¹, 1.8 km/s, 96 ps, 1.5%; branch 1 at q = (1/13, 0, 0), ×6, 12 cm⁻¹, 1.8 km/s, 80 ps, 1.5%; branch 2 at q = (0, 1/13, 2/3), ×6, 16 cm⁻¹, 2.8 km/s, 44 ps, 1.2%. The modes nearest Γ also stand for the longer waves that the mesh misses, so their shares, and those of the lowest frequencies, depend on the mesh. The four-phonon rates are sampled at random, so the lifetime and share of a mode that is scattered mostly that way can be far off.", "It would be 154% higher without four-phonon scattering, 1% higher with one isotope of each element, and 1% lower by relaxation times, which treat every collision as resisting the flow. The rise without four-phonon scattering is more than those collisions' share suggests, partly since it rests on modes with little other scattering, which are sampled coarsely. Tunnelling between modes gives 4% of it, or 0.14 W/(m K), which is left out of the shares of the heat above. Our own correction for the longest sound waves, which phono3py's mesh samples poorly, gives 5% of the conductivity. In grains of 100 nm, whose walls scatter every phonon, it is 2.38 W/(m K), or 69% as much. That includes 0.14 W/(m K) of tunnelling, which was calculated again with the walls' scattering added to the modes' widths. Of the heat in those grains, tunnelling aside, half is carried below 46 cm⁻¹ and nine tenths below 108, and the lowest three branches carry 41%. With tunnelling, the conductivity within such a grain is 2.45 W/(m K) along a, 2.45 along b and 2.25 along c. Tunnelling isn't calculated again for the mean values without four-phonon scattering and with one isotope of each element, but is held at 0.14 W/(m K).", "By the fitted force constants, the lowest optical mode at Γ is 32 cm⁻¹, moving the atoms mostly perpendicular to c, with 81% of its kinetic energy on Cd (34% on Cd1 and 26% on Cd2) and 19% on S; and the lowest mode of the waves that double the cell, at q = (0, 0, 3/2), is 19 cm⁻¹, moving the atoms mostly perpendicular to c, with 79% of its kinetic energy on Cd (36% on Cd3 and 31% on Cd1) and 21% on S. Under 40 cm⁻¹ the fit can be off by tens of cm⁻¹, and can hide a weak instability. A mode can be low because its atoms are heavy, so these shares needn't show which atom is held most loosely.", "A separate calculation of its harmonic spectrum, by frozen waves, found no imaginary mode at its own wavevectors."]}, "run_times": {"this_property": ["Drawing of randomly displaced supercells: 1 s on 4 vCPUs (AMD EPYC).", "r²SCAN+rVV10 single point, 162 runs: from 7 s (24 atoms, 16 k-points) to 26 s (40 atoms, 24 k-points) on 16 vCPUs (AMD EPYC), summing to 30 min.", "r²SCAN+rVV10 single point, 12 runs (40 atoms, 4 k-points): 21 to 26 s each on 4 vCPUs (AMD EPYC), summing to 4.9 min.", "r²SCAN DFPT permittivity and Born charges with their ground state (8 atoms, 100 k-points, 200-point k-mesh for the density and further k-points of its own for the field's response): 27 s on 16 vCPUs (AMD EPYC).", "phono3py and FourPhonon, phonon Boltzmann transport with three-phonon scattering and randomly sampled four-phonon processes, after a fit of force constants to given forces (8 atoms, 1,521 three-phonon q-points): 2.8 min on 16 vCPUs (AMD EPYC).", "Together these used 9.3 vCPU-hours."]}}